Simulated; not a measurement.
{"step": "N2O* → N2* + O*", "covered_by": "CH2CHCH2*, 3 in the cell, or 2.9 a nm²", "face": "Ru(0001)", "about": "Part of a network of reactions for the thermal atomic layer deposition of Ru on itself. The slab was cut from the crystal at rev-vdW-DF2's lattice (a = 2.711, c = 4.276 Å), and is 6.4 Å thick, with its lowest 50% of atoms held. In rev-vdW-DF2's tests of this slab with Cl, CO and an adatom, a finer k-mesh than the energies' moved an energy of adsorption by up to 0.01 eV (0.5%), a wider cell (where the site was the same) by 0.01 eV (0.6%), and more held layers by 0.07 eV (3.3%), where the percentages are of those energies' mean size.", "method": "Plane-wave PAW DFT in our DFT code. rev-vdW-DF2 made the structures and vibrations, from starts that learned potentials proposed, and r²SCAN+rVV10, optB88-vdW and RPBE are single points on those structures. optB88-vdW is close kin to rev-vdW-DF2, so their agreement shows little. RPBE has no dispersion, so it binds large fragments too weakly, to the slab and to each other. A star marks what is adsorbed. Energies are electronic, with no zero-point energy unless they say so. PET-MAD ran with D3 dispersion. The slab is Ru64, with its lowest 32 atoms held, in a cell of 1.02 nm² by 22.5 Å, with a dipole correction. Its k-mesh is 2×2 shifted for structures and 3×3 shifted for energies, which are extrapolated from a Gaussian smearing of 0.2 eV. Each energy had a search for lower electronic states. rev-vdW-DF2's also tested for a magnet, and the other methods have spin only where it found one. In a bond or a structure the slab's atoms are marked (s) and the layer's (l), and z is from the slab's highest atom under the layer alone. Atoms count as bonded within 1.22 times the sum of their covalent radii plus 0.1 Å, and hollows of different stacking aren't told apart. Wavenumbers are with the slab held still, so by the reduced mass the stretch of a bond to one of its atoms is too low, by up to about half where that atom is much the lighter. The layer is held still too, so the stretch of a heavy atom's bond to one of its light atoms can be several times too low. The layer's copies are spectators, and whatever the equation names is added to them. Every structure has that same count, which stay whole on the slab but are arranged anew, and its energy is taken against the layer alone, as its own search arranged it, which needn't be the lowest way. What is added can squeeze the spectators into the rest of a small cell, which can cost more than on a wide face at this coverage. Only a metal atom that is added, bare or in a complex, may bond to spectators, and not if one of its ligands is their like. Any other bond to one counts as another species, and so as another step. Whether such a layer would form, or last at a process's temperature, isn't tested here. Each reactant and product is at its lowest found, in a cell of its own with the whole layer. But N2O* was sought by landing the free molecule, so a lower form may lie behind a barrier. A path may pass through such a form, and the values still count from the given one.", "the_layer_alone_in_rev-vdW-DF2": {"copies_by_their_bonds": {"C to 1 Ru (×3)": 2, "C to 1 Ru; C to 2 Ru (×2)": 1}}, "search": "The learned potential PET-MAD began 18 scans and 40 guesses with the bonds half made, tried tops in 112 further arrangements of the spectators, and refined the lowest. DFT tried 4 of its lowest paths, and a lower one may exist. Moves between sites, of the spectators too, are taken to be faster than the step.", "known_errors": ["Against 15 barriers of small molecules on Ru, Rh, Ir and NiAl, derived from measurements (three are those of functionals that match molecular beams, one of them RPBE), the mean absolute error was 0.41 eV (46% of the mean size) in rev-vdW-DF2, 0.50 (55%) in r²SCAN+rVV10, 0.35 (39%) in optB88-vdW and 0.16 (18%) in RPBE. On average rev-vdW-DF2 put the 7 from the gas 0.56 eV (77%) too low, the 5 splittings on the surface 0.29 eV (31%) too low and the 3 recombinations 0.28 eV (22%) too high. In rev-vdW-DF2, 29 differences between them of over 0.2 eV (0.87 on average) were 58% off, and 86% had the right sign. So rev-vdW-DF2 missed our pass mark (0.2 eV and 25%, with differences under 50% off and 85% right in sign). RPBE met it. Trends between faces are barely tested. No measured case had a halogen, a precursor or a large ligand, or was on Mo or a silicide.", "That check is of clean faces. Among spectators only two values were checked, water's binding among O on Ru and CO's barrier to burning among O on Rh (with 0.44 of a layer, against the measured 0.5), and the mean absolute error was 0.18 eV (20% of the mean size) in rev-vdW-DF2, 0.33 (37%) in r²SCAN+rVV10, 0.18 (21%) in optB88-vdW and 0.27 (30%) in RPBE. These are too few for a pass.", "A lower arrangement may exist. A fragment that is no step's reactant has seldom had such a start.", "Of 161 random states and tops on covered faces, a search twice as long from another seed found one lower by over 0.1 eV for 29 (18%), by 1.12 eV at most, and only a higher one for 25. It found one for 1 of the 2 that had none.", "In 14 random cases with no spin in the narrower cells, VASP's r²SCAN+rVV10 gave the saddles' heights over their two ends within 0.008 eV of this program's on average (1.0% of their mean size), and 0.04 eV at worst."], "outcome": "The top is a saddle that was converged on DFT's forces, with a negative curvature along its mode. DFT relaxations from its two sides gave the structures before and after it. Those could stop at 0.05 eV/Å, so either may be a shelf and no true minimum.", "top_above_the_reactants_eV": {"covered": {"rev-vdW-DF2": 0.15, "r²SCAN+rVV10": 0.19, "optB88-vdW": 0.11, "RPBE": 0.16, "range": "0.08 eV, 52% of their mean size (0.08 eV without RPBE)"}}, "top_above_the_free_molecule_eV": {"covered": {"rev-vdW-DF2": -1.41, "r²SCAN+rVV10": -1.61, "optB88-vdW": -1.41, "RPBE": -0.09, "range": "1.52 eV, 135% of their mean size (0.20 eV without RPBE)", "signs": "agree"}, "clean": {"rev-vdW-DF2": -1.21, "r²SCAN+rVV10": -1.44, "optB88-vdW": -1.17, "RPBE": -0.12}}, "top_above_the_products_eV": {"covered": {"rev-vdW-DF2": 2.7, "r²SCAN+rVV10": 2.83, "optB88-vdW": 2.88, "RPBE": 3.07, "range": "0.37 eV, 13% of their mean size (0.18 eV without RPBE)"}, "clean": {"rev-vdW-DF2": 2.87, "r²SCAN+rVV10": 3.02, "optB88-vdW": 2.99, "RPBE": 3.12}}, "reaction_energy_eV": {"covered": {"rev-vdW-DF2": -2.56, "r²SCAN+rVV10": -2.64, "optB88-vdW": -2.77, "RPBE": -2.91, "range": "0.35 eV, 13% of their mean size (0.21 eV without RPBE)", "signs": "agree"}}, "rise_of_the_top_from_the_clean_face_eV": {"rev-vdW-DF2": -0.2, "r²SCAN+rVV10": -0.17, "optB88-vdW": -0.24, "RPBE": 0.03, "range": "0.27 eV, 169% of their mean size (0.07 eV without RPBE)", "signs": "too near zero to tell"}, "entrance": "PET-MAD pressed the molecule through the layer onto the slab and lifted it off in several ways, and DFT relaxed only the highest point of the lowest one or two, with the height of its centre held and springs that keep its bonds from stretching far, which can raise it. A point whose layer then moved by over 0.8 Å is passed over, so the easiest way in may be lower. It lay 3.9 Å from the slab, and at -0.29 eV against the free molecule in rev-vdW-DF2. So no clear barrier over the gas was seen, but the potential may hide one further in.", "rates": {"about": "By transition-state theory, at kT/h over the highest in free energy of the top and the two sides, with no tunnelling, diffusion or count of equivalent paths. Where two fragments meet, a constant is per site, and is to be multiplied by both coverages. The adsorbate's atoms vibrate harmonically on a rigid slab, with imaginary modes and those under 50 cm⁻¹ raised to that, which understates the entropy of what is loosely bound. They leave out the layer's own vibrations and the entropy of its arrangements.", "°C": [200, 300, 400], "forward": {"rev-vdW-DF2_zero_point_change_to_the_top_eV": -0.03, "rev-vdW-DF2_prefactor_over_the_top_at_300_°C_per_s": "1.3e+13", "log10_rate_constant_per_s": {"rev-vdW-DF2": [11.8, 12.1, 12.3], "r²SCAN+rVV10": [11.4, 11.7, 12.0], "optB88-vdW": [12.2, 12.4, 12.6], "RPBE": [11.7, 12.0, 12.2], "range": [0.8, 0.7, 0.6], "range_without_RPBE": [0.8, 0.7, 0.6]}}, "backward": {"rev-vdW-DF2_zero_point_change_to_the_top_eV": -0.06, "rev-vdW-DF2_prefactor_over_the_top_at_300_°C_per_s": "1.9e+12", "log10_rate_constant_per_s": {"rev-vdW-DF2": [-15.9, -11.0, -7.5], "r²SCAN+rVV10": [-17.3, -12.1, -8.5], "optB88-vdW": [-17.8, -12.5, -8.8], "RPBE": [-19.8, -14.2, -10.3], "range": [3.9, 3.2, 2.8], "range_without_RPBE": [1.9, 1.5, 1.3]}}, "from_the_gas": {"about": "Of an ideal gas that is trapped at every collision, and then either leaves or takes this step, on 15 sites a nm². It assumes a free way to where the path begins, which may be a ready hole in the layer, so the real chance may be orders of magnitude lower.", "collisions_per_site_and_s_at_10_Pa": [12000.0, 11000.0, 10000.0], "log10_chance_per_collision_if_the_way_in_is_free": {"rev-vdW-DF2": [0.0, 0.0, 0.0], "r²SCAN+rVV10": [0.0, 0.0, 0.0], "optB88-vdW": [0.0, 0.0, 0.0], "RPBE": [-2.4, -2.6, -2.7], "range": [2.4, 2.6, 2.7], "range_without_RPBE": [0.0, 0.0, 0.0]}}}, "in_rev-vdW-DF2": {"apart": {"N2O*": "N to 3 Ru; N to 1 Ru; O to 1 Ru", "N2*": "N to 1 Ru", "O*": "O to 3 Ru"}, "along_the_path": {"before": {"eV_against_the_top_on_the_structures_mesh": -0.16, "parting_N2–O3_Å": 1.39, "bonded": "N to 3 Ru; N to 1 Ru; O to 1 Ru"}, "top": {"eV_against_the_top_on_the_structures_mesh": 0.0, "parting_N2–O3_Å": 1.68, "bonded": "N to 3 Ru; N to 1 Ru; O to 1 Ru"}, "after": {"eV_against_the_top_on_the_structures_mesh": -0.63, "parting_N2–O3_Å": 2.7, "bonded": "N to 3 Ru; N to 1 Ru; O to 1 Ru"}}, "at_the_top": {"bonds_to_the_slab_Å": {"N1–Ru(s)": [2.03, 2.13, 2.26], "N2–Ru(s)": [2.17], "O3–Ru(s)": [1.93]}, "own_bonds_Å": {"N1–N2": 1.27, "N2–O3": 1.68}, "bader_charge_e": -1.3, "bader_charges_e": {"N1": -0.56, "N2": -0.1, "O3": -0.64}, "work_function_eV": {"the_layer_alone": 3.92, "with_it": 4.31}, "wavenumbers_cm-1": "423i 142 187 251 386 400 503 575 1169", "to_the_nearest_spectators_Å": ["O3–H(l) 2.33", "N2–H(l) 2.39", "O3–H(l) 2.41"], "structure_Å": "N1 0.00 0.00 1.35; N2 -0.20 1.10 1.97; O3 -1.82 1.51 1.87; Ru(s) -1.13 -0.88 -0.08; Ru(s) 1.58 -0.85 -0.02; Ru(s) 0.25 1.53 -0.10; Ru(s) -2.43 1.48 0.04; H(l) -2.72 3.58 2.44; H(l) 2.06 1.56 2.59; H(l) -2.87 -0.57 2.48"}}, "run_times": ["a search for a fragment's layers with the learned potential PET-MAD (136 atoms): 3,846 s on 16 vCPUs (AMD EPYC).", "anneals by molecular dynamics, and relaxations with a learned potential, and not DFT (88 atoms): 125 s on one shared H100.", "relaxations with a learned potential, and not DFT (88 atoms): 2 s on one shared H100.", "rev-vdW-DF2 relaxation of a slab in our DFT code, 4 runs (88 atoms): 64 to 194 s each on 16 vCPUs (AMD EPYC).", "rev-vdW-DF2 single point on a slab in our DFT code, with a search for lower electronic states, 4 runs (88 to 91 atoms): 33 to 945 s each on 16 vCPUs (AMD EPYC, Intel Xeon).", "a search for a fragment's poses with the learned potential PET-MAD (67 atoms): 562 s on 16 vCPUs (AMD EPYC).", "a search for a step's saddles with the learned potential PET-MAD, 2 runs (67 to 91 atoms): 1,170 to 1,806 s each on 16 vCPUs (AMD EPYC).", "a search for a fragment's poses among spectators with the learned potential PET-MAD (91 atoms): 680 s on 16 vCPUs (AMD EPYC).", "rev-vdW-DF2 search for a saddle and its ends in our DFT code, with the learned potential PET-MAD choosing the steps (91 atoms): 888 s on 16 vCPUs (AMD EPYC).", "r²SCAN+rVV10 single point on a slab in our DFT code, with a search for lower electronic states, 2 runs (88 to 91 atoms): 160 to 179 s each on 16 vCPUs (AMD EPYC, Intel Xeon).", "optB88-vdW single point on a slab in our DFT code, with a search for lower electronic states, 2 runs (88 to 91 atoms): 75 to 106 s each on 16 vCPUs (AMD EPYC, Intel Xeon).", "RPBE single point on a slab in our DFT code, with a search for lower electronic states, 2 runs (88 to 91 atoms): 66 to 78 s each on 16 vCPUs (Intel Xeon).", "rev-vdW-DF2 force constants of an adsorbate by finite differences in our DFT code (91 atoms): 506 s on 16 vCPUs (Intel Xeon)."]}